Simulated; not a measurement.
{"formula": "MnBO3", "space_group": "P-1", "property": "magnetic ground state among collinear orders", "method": {"name": "r²SCAN+U (U = 1.7 eV on Mn)", "program": "dft", "known_error": "On oxides and halides with a U in our tests, it told rightly whether a magnet has a net moment or is an antiferromagnet in 158 of 184, missed measured ordered moments by 0.3 μB on average, and gave an order to 10 of 11 that really have none. Its competing phases and elements may have used any of our builds. Put on one zero, their energies agreed within 0.13 meV per atom in nine of ten, but about one magnetic run in fifty ended in another state."}, "notes": ["The moments are spins alone, and a site's is that within a sphere whose radius is about 0.4 of its atom's shortest bond.", "A label such as Mn1 counts that element's sites, in the structure's order.", "In our tests on oxides, the gap in r²SCAN with a U missed measured ones by 0.5 eV on average, and was about as often too wide as too narrow."], "caution": "Some of these results are doubtful; see the notes after them.", "values": {"magnetic_order": "ferromagnetic", "kind_of_order_is_decided_in_this_method": true, "net_moment_μB_per_formula_unit": 4.0, "magnetisation_T": 1.02, "site_moments_μB": {"Mn1": 3.42, "Mn2": 4.12, "Mn3": 3.45, "Mn4": 2.97}, "list_of_orders": [{"order": "parallel spins", "energy_meV_per_magnetic_atom": 0}, {"order": "spins opposed in none of the Mn1–Mn3 pairs at 3.56 Å and half of the Mn1–Mn2 pairs at 3.67 Å", "energy_meV_per_magnetic_atom": 8.5}, {"order": "spins opposed in all of the Mn1–Mn3 pairs at 3.56 Å and none of the Mn1–Mn2 pairs at 3.67 Å", "energy_meV_per_magnetic_atom": 14.5}]}, "structure": {"cell": {"a": 4.66, "b": 5.521, "c": 7.346, "alpha": 75.28, "beta": 87.58, "gamma": 88.36}, "sites": [["Mn", "1a", 0, 0, 0], ["Mn", "1b", 0, 0, 0.5], ["Mn", "1e", 0.5, 0.5, 0], ["Mn", "1h", 0.5, 0.5, 0.5], ["B", "2i", 0.0133, 0.5067, 0.2612], ["B", "2i", 0.4838, -0.0002, 0.7575], ["O", "2i", 0.151, 0.6477, 0.1004], ["O", "2i", 0.1717, 0.3661, 0.4055], ["O", "2i", 0.1894, 0.0038, 0.7641], ["O", "2i", 0.2819, 0.5034, 0.7297], ["O", "2i", 0.364, 0.1639, 0.1055], ["O", "2i", 0.3691, 0.8413, 0.3904]], "relaxed_in": "r²SCAN+U (U = 1.7 eV on Mn)", "starting_structure": "a calculated one from the Materials Project"}, "ground_state": {"method": "r²SCAN+U", "program": "dft", "energy_above_hull_meV_per_atom": 12}, "notes_on_the_results": {"notes": ["By their coarse meshes of k-points, the list's energies can be several meV off.", "Started from a learned potential's guess instead, DFT relaxes the crystal into another form, with space group C2/c and 9.15 Å³ per atom, which is 12 meV per atom lower. That form is ferromagnetic, with moments of up to 3.41 μB within atomic spheres.", "The crystal lies 12 meV per atom above another structure of this formula, one from the Materials Project in space group C2/c.", "This is the lowest state found from 36 collinear starts. The list's distances and energies, per Mn, are from rougher runs with fewer k-points, on the structure relaxed from parallel spins. An order that turns over less often, as with two layers up and two down, or unevenly, as with one spin in four, lies closer to parallel spins, at +8.5 meV per Mn in the rougher runs, but isn't counted as the best other state. The list leaves out further states, from +16.8 up.", "The electrons with a U may settle in several states, and this is the lowest that a search found in this cell."]}}